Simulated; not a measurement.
{"formula": "C3H6CdO6", "space_group": "C2/c", "property": "Bader charges", "method": {"name": "r²SCAN+rVV10, with Bader's analysis of the density", "program": "our DFT code", "known_error": "In our tests on over 100 crystals, our DFT code's and VASP's mean charges of an element differed by 0.01 e in the median, and by about 0.3 e at most, in perchlorates, where our DFT code's match a calculation with all the electrons."}, "notes": ["Sites are numbered by element in the order of the structure's list, and are given only where an element's atoms differ by 0.05 e or more.", "A Bader charge is not an oxidation state: in a salt it's usually smaller, and in an alloy it also counts how the atoms share the space.", "Our own script averages the atoms' charges, and gives any maximum of the density on a bond between two like atoms of a non-metal or metalloid to those atoms.", "The remaining notes are on the crystal's structure and ground state.", "The gap in r²SCAN+rVV10 is typically 20 to 30% too narrow, by our tests."], "values": {"mean_charges_e": {"Cd": 1.43, "H": 0.45, "C": 1.13, "O": -1.26}, "charges_of_unlike_sites_e": {"H1": 0.65, "H2": 0.64, "H3": 0.61, "H4": 0.08, "H5": 0.63, "H6": 0.1, "C1": 1.71, "C2": 1.73, "C3": -0.04, "O1": -1.25, "O2": -1.22, "O3": -1.27, "O4": -1.27, "O5": -1.26, "O6": -1.27}, "mean_basin_volumes_Å3": {"Cd": 14.3, "H": 3.2, "C": 6.3, "O": 16.2}}, "structure": {"cell": {"a": 14.846, "b": 7.12, "c": 12.849, "beta": 114.71}, "sites": [["Cd", "4c", 0.25, 0.25, 0], ["Cd", "4e", 0, 0.1112, 0.25], ["H", "8f", 0.0468, 0.1983, 0.9667], ["H", "8f", 0.1031, 0.2537, 0.0973], ["H", "8f", 0.1149, 0.0929, 0.4926], ["H", "8f", 0.1374, 0.4033, 0.6288], ["H", "8f", 0.1354, 0.2844, 0.4435], ["H", "8f", 0.2499, 0.3505, 0.7497], ["C", "8f", 0.1248, 0.1908, 0.7399], ["C", "8f", 0.1529, 0.4672, 0.2863], ["C", "8f", 0.17, 0.3699, 0.7196], ["O", "8f", 0.0445, 0.1335, 0.6627], ["O", "8f", 0.0836, 0.2, 0.4444], ["O", "8f", 0.1067, 0.3274, 0.2285], ["O", "8f", 0.1119, 0.1966, 0.0325], ["O", "8f", 0.1673, 0.1025, 0.8332], ["O", "8f", 0.1852, 0.4781, 0.394]], "relaxed_in": "r²SCAN+rVV10", "starting_structure": "a measured one from the Crystallography Open Database"}, "ground_state": {"method": "r²SCAN+rVV10", "program": "our DFT code", "energy_above_hull_meV_per_atom": 75, "magnetic_order": "none"}, "notes_on_the_results": {"notes": ["The basins leave out 3% of the cell, where the density is under 0.001 electrons per bohr³."]}, "run_times": {"this_property": ["Our DFT code, r²SCAN+rVV10 single point with Bader charges (64 atoms, 72 k-points): 37 s on 16 vCPUs (AMD EPYC)."]}}